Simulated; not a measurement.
{"material": "amorphous Zr₄₀Y₂₇Hf₂₄Ti₉ oxide", "family": "amorphous high-κ oxides", "design": {"base": "Zr", "second": "Hf", "second_percent": 24, "third": "Ti", "third_percent": 9, "fourth": "Y", "fourth_percent": 27, "nitrogen": 0}, "nominal_atomic_percent": {"Hf": 8.38, "O": 65.1, "Ti": 3.14, "Y": 9.42, "Zr": 13.96}, "method": "One cell of this glass, which learned potentials quenched from the melt and DFT then relaxed. One cell's values scatter about the glass's. Springs kept the hot anions from pairing. So fast a quench leaves more disorder than a real glass has, and the composition may really crystallise or unmix. VASP then calculated the cells in r²SCAN+rVV10 at one k-point, without spin. A cell counts as relaxed if no force is over 0.15 eV/Å. A learned potential proposes how the ions follow a strain or a field, and directions in which it slides are pinned. That can leave one cell's modulus a fifth too high. The moduli are Voigt's averages, an upper bound. Neighbours are counted within 1.32 times the cation's usual distance to its three nearest anions, and their means are over the cations. The mean bond length averages each kind of bond's median. The formation energy is from the elements' crystals and molecules, whose runs had their own cutoff and k-meshes, with no correction. The electrons' responses are plain r²SCAN's. The spectrum is of independent electrons on a finer mesh, with the empty bands raised by HSE06's shift. Tauc's line is fitted where α is 30,000 to 200,000 per cm, and no gap is given where it ends well below the cells' lowest transitions. The index is at 633 nm, from ε∞ in a finite field, with that spectrum's dispersion.", "check_against_measurements": {"summary": "Against measurements on dense films and bulk glasses of oxides and oxynitrides, this method's mean error, and its root-mean-square error in a change, were: density 1% low and 5% (45 cases); Young's modulus 18% low and 21% (29 cases); index 1% high and 3% (34 cases); dielectric constant κ 3% low and 37% (76 cases); Tauc gap 13% low and 23% (31 cases, and 1 with no value). Over amorphous materials of all sorts, they were 1% high and 2% for 50 bond lengths, and 1% high and 13% for 53 coordination numbers. No formation energy or thermal conductivity was compared.", "properties": {"density": {"bar": "met", "least_change_taken_as_resolved": "12%"}, "Young's modulus": {"bar": "missed, with an error in a change of 21% (23% among films), against a bar of 11% and 64% for predicting no change", "least_change_taken_as_resolved": "26%"}, "refractive index": {"bar": "missed, with an error in a change of 4.1% among films, against a bar of 3.5% and 19% for predicting no change", "least_change_taken_as_resolved": "7%"}, "dielectric constant κ": {"bar": "missed, with an error in a change of 37% (45% among films), against a bar of 15% and 90% for predicting no change", "least_change_taken_as_resolved": "57%"}, "Tauc gap": {"bar": "missed, with an error in a change of 23%, against a bar of 9% and 39% for predicting no change", "least_change_taken_as_resolved": "26%"}, "mean bond length": {"bar": "missed, with an error in a change of 2.7% among films, against a bar of 2% and 22% for predicting no change", "least_change_taken_as_resolved": "4%"}, "mean coordination number": {"bar": "missed, with an error in a change of 13% (15% among films), against a bar of 10% and 69% for predicting no change", "least_change_taken_as_resolved": "17%"}}}, "known_limit": "In the comparison with measurements, five of nine films with much La or Zr had a calculated κ of 1.6 to 1.8 times the measured one, though two of LaLuO₃ had a third too little. So a rise in κ that comes from adding either may not be real.", "atoms_in_the_cell": {"Hf": 9, "O": 67, "Ti": 3, "Y": 10, "Zr": 14}, "density_g_per_cm3": 6.301, "youngs_modulus_gpa": 137.151, "mean_coordination": 6.556, "mean_bond_length_angstrom": 2.177, "formation_energy_ev_per_atom": -3.729, "bulk_modulus_gpa": 133.318, "shear_modulus_gpa": 51.617, "failures": [], "structure_from_the_learned_potential": {"cubic_cell_side_angstrom": 10.97, "positions_angstrom": {"Hf": [[6.202, 4.416, 9.163], [2.437, 3.407, 8.822], [3.297, 7.558, 5.518], [2.042, 1.701, 0.776], [0.625, 6.481, 9.013], [8.69, 5.711, 7.999], [3.65, 5.189, 0.282], [8.521, 9.006, 8.462], [9.221, 5.147, 3.582]], "O": [[2.64, 2.808, 2.519], [4.006, 6.29, 7.025], [10.485, 4.764, 8.352], [7.644, 10.486, 9.793], [2.195, 5.269, 9.579], [10.131, 9.255, 4.765], [10.911, 7.774, 2.867], [5.085, 7.443, 4.568], [10.57, 4.124, 2.384], [3.682, 0.764, 10.925], [6.267, 2.81, 3.259], [10.501, 10.484, 2.522], [6.144, 0.887, 0.847], [0.75, 6.957, 7.132], [1.066, 2.538, 9.958], [6.748, 1.559, 6.445], [9.587, 7.267, 9.177], [0.993, 10.555, 7.309], [3.373, 8.762, 7.131], [8.288, 5.229, 1.646], [7.661, 3.617, 7.896], [10.085, 10.164, 9.123], [5.817, 0.097, 4.037], [3.469, 1.469, 5.337], [0.1, 1.869, 1.312], [2.846, 1.446, 7.988], [6.631, 5.986, 7.707], [2.964, 5.529, 4.807], [0.067, 5.471, 4.635], [4.889, 10.883, 6.868], [4.975, 5.947, 9.956], [4.678, 5.366, 1.969], [8.019, 5.135, 9.95], [3.509, 9.518, 4.54], [9.209, 3.301, 4.488], [7.261, 7.954, 9.823], [7.209, 9.053, 4.355], [8.464, 10.599, 7.024], [4.361, 3.797, 8.202], [7.345, 7.884, 1.511], [2.258, 0.319, 2.437], [9.575, 1.708, 10.004], [3.422, 3.219, 10.835], [8.884, 7.088, 4.083], [8.962, 7.629, 6.841], [5.96, 3.655, 0.182], [4.849, 9.15, 9.983], [2.04, 5.773, 1.397], [7.101, 5.188, 4.026], [10.304, 1.832, 7.312], [1.992, 3.966, 6.909], [1.492, 8.08, 4.858], [1.357, 0.056, 4.822], [1.509, 7.919, 10.217], [10.55, 5.865, 0.074], [6.621, 8.778, 7.116], [4.891, 9.405, 1.578], [7.944, 10.323, 1.741], [9.773, 8.456, 0.748], [5.866, 1.946, 9.079], [1.169, 0.007, 10.686], [8.846, 5.171, 6.05], [2.156, 8.63, 1.815], [8.685, 0.787, 4.136], [5.016, 3.619, 5.802], [0.803, 2.541, 4.4], [8.561, 2.265, 1.764]], "Ti": [[3.62, 4.714, 6.294], [2.344, 1.521, 3.913], [5.139, 1.904, 10.773]], "Y": [[8.097, 1.425, 8.461], [1.648, 4.653, 3.233], [9.758, 10.841, 0.361], [5.159, 7.687, 8.435], [7.138, 7.083, 5.477], [7.226, 3.532, 5.537], [10.288, 0.148, 5.824], [10.78, 3.811, 6.284], [9.882, 3.614, 0.237], [3.024, 9.607, 0.078]], "Zr": [[9.013, 8.887, 2.901], [10.619, 7.368, 5.458], [6.506, 9.431, 0.224], [0.434, 0.748, 8.869], [4.765, 1.94, 7.078], [6.699, 10.493, 5.936], [5.214, 9.186, 3.478], [6.386, 4.476, 2.198], [8.533, 6.84, 0.159], [0.709, 7.334, 1.04], [2.819, 10.588, 6.421], [10.085, 2.005, 3.075], [7.107, 1.055, 2.708], [1.207, 9.528, 3.35]]}}, "structure_relaxed_by_dft": {"cubic_cell_side_angstrom": 10.954, "positions_angstrom": {"Hf": [[6.191, 4.423, 9.145], [2.453, 3.382, 8.808], [3.279, 7.534, 5.517], [2.035, 1.706, 0.774], [0.62, 6.458, 9.016], [8.68, 5.705, 7.985], [3.626, 5.197, 0.276], [8.504, 8.996, 8.443], [9.214, 5.127, 3.57]], "O": [[2.639, 2.803, 2.506], [3.992, 6.278, 7.027], [10.457, 4.742, 8.364], [7.629, 10.479, 9.764], [2.196, 5.25, 9.562], [10.107, 9.246, 4.78], [10.898, 7.775, 2.885], [5.081, 7.443, 4.593], [10.568, 4.111, 2.371], [3.673, 0.769, 10.914], [6.242, 2.804, 3.249], [10.486, 10.502, 2.549], [6.13, 0.87, 0.838], [0.739, 6.888, 7.117], [1.072, 2.528, 9.949], [6.747, 1.551, 6.428], [9.578, 7.262, 9.16], [0.985, 10.534, 7.297], [3.371, 8.749, 7.125], [8.289, 5.219, 1.63], [7.639, 3.621, 7.874], [10.069, 10.153, 9.105], [5.788, 0.085, 4.015], [3.469, 1.479, 5.332], [0.088, 1.863, 1.292], [2.846, 1.431, 7.988], [6.626, 5.986, 7.69], [2.945, 5.531, 4.809], [0.069, 5.454, 4.619], [4.886, 10.855, 6.826], [4.958, 5.943, 9.932], [4.676, 5.36, 1.956], [7.998, 5.139, 9.934], [3.474, 9.491, 4.512], [9.201, 3.286, 4.484], [7.25, 7.945, 9.805], [7.209, 9.036, 4.345], [8.467, 10.586, 7.01], [4.361, 3.789, 8.179], [7.333, 7.872, 1.508], [2.253, 0.317, 2.43], [9.562, 1.707, 9.99], [3.42, 3.222, 10.824], [8.876, 7.067, 4.066], [8.945, 7.615, 6.832], [5.959, 3.646, 0.168], [4.844, 9.158, 9.957], [2.027, 5.768, 1.405], [7.099, 5.174, 4.014], [10.289, 1.839, 7.301], [1.986, 3.945, 6.905], [1.474, 8.091, 4.889], [1.364, 0.069, 4.827], [1.519, 7.899, 10.203], [10.54, 5.865, 0.068], [6.625, 8.78, 7.114], [4.879, 9.378, 1.565], [7.939, 10.316, 1.728], [9.768, 8.458, 0.754], [5.851, 1.936, 9.058], [1.167, 0.002, 10.682], [8.843, 5.178, 6.03], [2.156, 8.617, 1.822], [8.649, 0.773, 4.134], [5.014, 3.617, 5.795], [0.8, 2.537, 4.384], [8.535, 2.276, 1.776]], "Ti": [[3.612, 4.701, 6.293], [2.349, 1.516, 3.901], [5.131, 1.901, 10.751]], "Y": [[8.089, 1.419, 8.449], [1.647, 4.638, 3.234], [9.757, 10.825, 0.368], [5.153, 7.689, 8.42], [7.129, 7.059, 5.472], [7.223, 3.522, 5.527], [10.275, 0.166, 5.811], [10.768, 3.81, 6.279], [9.856, 3.619, 0.227], [3.023, 9.593, 0.082]], "Zr": [[8.991, 8.891, 2.926], [10.589, 7.346, 5.451], [6.499, 9.424, 0.218], [0.435, 0.746, 8.861], [4.773, 1.922, 7.054], [6.707, 10.468, 5.914], [5.19, 9.165, 3.467], [6.384, 4.464, 2.18], [8.526, 6.838, 0.161], [0.706, 7.34, 1.052], [2.808, 10.569, 6.41], [10.073, 1.989, 3.061], [7.081, 1.049, 2.704], [1.211, 9.519, 3.365]]}}, "run_times": ["melt and quench on the learned potential PET-MAD-S 1.6 (with VASP's single points, to correct its pressure), 6 runs (98 to 103 atoms): 7,213 to 12,728 s each on 4 vCPUs (AMD EPYC).", "r²SCAN+rVV10 relaxation in VASP, 6 runs (98 to 103 atoms): 313 to 625 s each on 16 vCPUs (AMD EPYC, Intel Xeon).", "r²SCAN response to a field in VASP, 4 runs (98 to 103 atoms): 1,391 to 2,519 s each on 16 vCPUs (AMD EPYC, Intel Xeon).", "r²SCAN+rVV10 force constants in VASP, 4 runs (98 to 103 atoms): 717 to 811 s each on 16 vCPUs (AMD EPYC).", "r²SCAN+rVV10 elastic constants in VASP, 6 runs (98 to 103 atoms): 1,125 to 1,564 s each on 16 vCPUs (AMD EPYC, Intel Xeon).", "HSE06 levels in VASP, 4 runs (98 to 103 atoms): 343 to 420 s each on 16 vCPUs (AMD EPYC).", "r²SCAN optical spectrum in VASP, 4 runs (98 to 103 atoms): 848 to 1,041 s each on 16 vCPUs (AMD EPYC, Intel Xeon)."]}